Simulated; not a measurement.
{"formula": "CaCrCuAs2", "space_group": "I-4m2", "property": "optical response and colour of a metal", "method": {"name": "r²SCAN", "program": "dft", "known_error": "In our tests on 21 metals, its reflectance near 633 nm missed the measured one by 4 percentage points in the median, but by 19 to 28 in copper, TiN and AuAl₂, and in an earlier test by 38 in VN."}, "notes": ["The spectrum is that of independent particles, without local fields or spin–orbit coupling. The free electrons' damping isn't calculated, but taken as 0.1 eV. The transitions between bands are smeared by 0.1 eV, and their lifetimes, which would smooth peaks and dips, are left out.", "A reflectance is a flat surface's at normal incidence, and the colour is that of its mirror reflection in daylight. They and ε are means over polarisations. The film is free-standing and has that mean ε, and the sunlight is AM1.5G. The sphere is far smaller than the wavelength, and a value for a range is a mean over photon energy. The dip is the lowest clear local minimum from 390 to 750 nm, and its place is only rough.", "r²SCAN puts the filled d bands of Cu too high, so any transitions from them begin too low, in a true metal by some tenths of an eV. These are the figures of the magnetic order that is given, and can change much with that order. The plasma energy and colour can be far off if the moments are false.", "The lowest plasmon is taken as the first energy at which ε₁ rises through zero with an ε₂ under 2, or under 5 if that zero is sharp. The strongest peak of energy loss can lie far higher. Over 8 eV ε₁ often grazes zero, so the plasmon can be many eV wide, and another zero could have counted. Its energy hasn't been tested against measurement.", "The remaining notes are on the crystal's structure and ground state.", "r²SCAN puts the magnetic metals Cr, Fe and Co too low in energy beside many of their compounds, so one that has been made can seem unstable, most of all where that element is among its competing phases.", "r²SCAN can give a metal moments that are too large, or that the real one lacks, and can choose the wrong order."], "caution": "The crystal's structure or ground state is in some doubt; see the notes after the results.", "values": {"unscreened_plasma_energy_of_free_electrons_eV": 2.99, "least_unscreened_plasma_energy_over_polarisations_eV": 2.85, "polarisation_of_plasmon_and_onset": "none, as they are those of the mean ε", "lowest_plasmon_eV": 15.71, "interband_onset_eV": null, "reflectance_percent": {"450 nm": 35, "550 nm": 34, "633 nm": 34, "650 nm": 34}, "permittivity_at_633_nm": {"ε1": 6.9, "ε2": 9.1}, "dip_in_reflectance": {"wavelength_nm": 430, "reflectance_percent": 33}, "interband_ε2": {"0.5 eV": 26, "0.75 eV": 21, "1 eV": 13, "1.25 eV": 8.4, "1.5 eV": 7.7, "2 eV": 9.1, "3 eV": 8.5, "5 eV": 6.7}, "colour_CIELAB": {"L*": 66, "a*": -1, "b*": -1, "C*": 2}, "sunlight_absorbed_by_an_opaque_piece_percent": 60, "daylight_through_a_10_nm_film_percent": 41, "width_of_hyperbolic_range_eV": 0.0, "absorption_of_a_small_sphere_in_water_um2_per_um3": {"400 to 700 nm": 13, "700 to 1350 nm": 10}, "mean_interband_ε2_from_800_to_2500_nm": 14}, "structure": {"cell": {"a": 3.986, "c": 12.037}, "sites": [["Ca", "2a", 0, 0, 0], ["Cr", "2c", 0, 0.5, 0.25], ["Cu", "2d", 0, 0.5, 0.75], ["As", "4e", 0, 0, 0.3694]], "relaxed_in": "r²SCAN", "starting_structure": "a guess, made by putting other elements into a known structure and scaling its cell"}, "ground_state": {"method": "r²SCAN", "program": "dft", "energy_above_hull_meV_per_atom": 124, "magnetic_order": "ferromagnetic", "kind_of_order_is_decided_in_this_method": false}, "notes_on_the_results": {"notes": ["The free electrons' plasma energy is 2.99 eV (3.1 across c and 2.8 along c). The mean ε₁ first rises through zero at 1.19 eV, but with an ε₂ of 8.9 that is too damped to count as a plasmon. The lowest zero that is sharp, or has little loss, is the plasmon at 15.71 eV.", "Up to 8 eV, the mean ε₂ of the transitions between bands has local peaks of 10 at 2.5 eV and 12 at 3.6 eV. It is already over 1 at 0.3 eV, the lowest energy that is looked at, so no onset is given. A clear window, in which it stays under 1 just above the plasmon, is looked for only where the plasmon lies under 5 eV.", "At 633 nm, depending on the polarisation, it reflects 31% across c and 40% along c, a contrast of 9 points.", "Between 0.5 and 5 eV, a small sphere of it in water absorbs with its most prominent peak at 1.16 eV, where its cross-section for each volume is 13 μm² per μm³ and ε is −0.89 + 7.8i for the polarisation that absorbs most. By 5 eV that cross-section has risen further, to 58. The sphere's plasmon needs ε₁ near −3.5 and a small ε₂.", "From 4.59 eV to 6.50 eV, ε₁ is negative for one polarisation and positive for another, and that is the widest of several such stretches. But to count as hyperbolic it has to be larger in size than ε₂ in both, and no such range is 0.05 eV wide. Within that stretch it comes nearest at 5.03 eV, where ε is 1.6 + 6.5i across c and −1.7 + 6.9i along c.", "The remaining notes are on the crystal's structure and ground state.", "The magnetic order is undecided, since the lowest states are too close to rank with confidence."]}, "run_times": {"this_property": ["r²SCAN single point with independent-particle optics (5 atoms, 1,024 k-points, 512-point k-mesh for the optics, 79 bands, k·p interpolation between the k-points, spin-polarised): 2.7 min on 4 vCPUs (AMD EPYC)."]}}